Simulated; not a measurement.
{"formula": "FeCrSe4", "space_group": "C2/m", "property": "orbital make-up of the electronic states", "method": {"name": "r²SCAN+rVV10, with Löwdin's projections of the states", "program": "our DFT code", "known_error": "In our tests on 61 crystals, our DFT code and VASP agreed within 0.05 eV on a centre and 1 point on a share nine times in ten, but another choice of orbitals often changes a share by 10 to 60% of itself, and typically moves a centre by 0.1 eV, or by 0.3 for an early metal's d and 0.7 for a metal's p."}, "notes": ["Our DFT code projects the states on free atoms' orbitals, made orthogonal by Löwdin's method, and our own script averages over energy, so counts and shares are approximate.", "A shell's centre is the mean energy of the middle 80% of its filled states, over all its element's atoms, and its marks are the means around their 10% and 90% points. Its count includes its share of the bonds, so a formally empty shell has one too.", "Energies are from the Fermi level, and states are counted down to −12 eV, or −17 for Cr 3d and Se 4p. A shell may have gaps between its marks, so its centre is a mean and needn't be a level. Weight in a distant band can pull a mark far out, and the centre too.", "Densities of states are of both spins, and are converged to about 5%, except beside narrow peaks and in dips. Those at the Fermi level are averaged over about 0.1 eV, so beside a steep edge they take in its tail.", "The rest of the states lies in shells that aren't named, such as most elements' outer s, or in no orbital, as between the atoms. Most metals' empty p shells aren't projected on, so their neighbours' counts and shares take in part of that weight.", "These states are calculated without spin–orbit coupling, which would split Se 4p.", "The remaining notes are on the crystal's structure and ground state.", "Without a U, r²SCAN+rVV10 can turn an insulating sulfide or selenide with moments into a metal, as r²SCAN did GaV₄S₈ in our tests, though most such metals had no gap in HSE06 either.", "r²SCAN+rVV10 can give a metal moments that are too large, or that the real one lacks, and can choose the wrong order."], "values": {"filled_shells": {"Fe 3d": {"electrons_per_atom": 6.4, "centre_eV": -3.49, "lower_mark_eV": -5.1, "upper_mark_eV": -1.1}, "Cr 3d": {"electrons_per_atom": 4.8, "centre_eV": -2.25, "lower_mark_eV": -5.3, "upper_mark_eV": -0.8}, "Se 4p": {"electrons_per_atom": 4.4, "centre_eV": -3.15, "lower_mark_eV": -5.4, "upper_mark_eV": -1.0}}, "states_at_the_fermi_level_per_eV_per_atom": 0.35, "mean_states_per_eV_per_atom_in_ranges_from_the_fermi_level": {"−1.5 to 0 eV": 0.65, "−0.3 to 0 eV": 0.35, "0 to 0.3 eV": 0.48, "0 to 1.5 eV": 0.56}, "shares_at_the_fermi_level_percent": {"Se 4p": 60, "Fe 3d": 29, "Cr 3d": 8, "the rest": 3}, "states_at_the_fermi_level_per_eV_per_atom_of_its_element": {"Fe 3d": 0.61, "Cr 3d": 0.17, "Se 4p": 0.31}}, "structure": {"cell": {"a": 11.394, "b": 7.092, "c": 8.145, "beta": 133.09}, "sites": [["Fe", "4i", 0.2367, 0, 0.4822], ["Cr", "4g", 0, 0.246, 0], ["Se", "4i", 0.0494, 0, 0.8339], ["Se", "4i", 0.468, 0, 0.1778], ["Se", "8j", 0.2087, 0.2493, 0.6594]], "relaxed_in": "r²SCAN+rVV10", "starting_structure": "a calculated one from the Alexandria database"}, "ground_state": {"method": "r²SCAN+rVV10", "program": "our DFT code", "energy_above_hull_meV_per_atom": 46, "magnetic_order": "antiferromagnetic"}, "notes_on_the_results": {"notes": ["Within 1.5 eV of the Fermi level the density of states, per eV and atom and averaged over about 0.1 eV, is highest (1.13) at +0.70 eV. It stays above half of that from +0.48 to +1.08 eV. Unaveraged, it is under 0.002, as in a gap or a very light band, from about +1.28 to +1.53 eV.", "The remaining notes are on the crystal's structure and ground state.", "The crystal's relaxation began in space group P2/m with 6 atoms in the primitive cell, and didn't keep that symmetry."]}, "run_times": {"this_property": ["Our DFT code, r²SCAN+rVV10 single point with density of states (24 atoms, 108 k-points, 726-point k-mesh for the density of states, spin-polarised): 3.2 min on 16 vCPUs (AMD EPYC)."]}}